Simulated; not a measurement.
{"subject": "A step of wet etching: the Si–H bond of Si(OSiH₃)(SiH₃)(OH)–H, attacked in water by HO₂⁻, as an oxidant, with 3 further water molecules", "context": "The cluster is a free molecule that stands for one site of silicon with oxygen, with no lattice to hold it. The etchant is met in the SC-1 clean. Clusters and etchants are crossed systematically, so this needn't be a workable etch, and one step's rate isn't a film's etch rate.", "cluster_smiles": "O[Si:1]([SiH3])(O[SiH3])[H:2]", "etchant_smiles": "[O-:3][OH:4]", "numbered_atoms": "1 is the centre, 2 leaves it, and 3 or an atom like it attacks, and parts from 4. Protons on N, O, S and halogens are free to move, so the names are of the starting forms.", "total_charge": -1, "method": {"search": "A learned potential (OrbMol-v2), with a correction for the solvent that we fitted to DFT, searched at random for the complexes, intermediates and saddles, with protons passing directly or by way of the other molecules. It kept only paths on which the named etchant breaks the named bond, though a water may bind the centre too, and which leave the cluster's other bonds whole. So an attack by another of the molecules, on another bond or on a capping group may be faster. Most of that search ran on a quicker network that we taught to copy the potential, which then refined the lowest. All structures are closed shells, so no path by way of radicals, or of the solid's own electrons and holes, was searched.", "structures_and_vibrations": "B3LYP-D4 in PySCF, in a C-PCM continuum of water with SMD's radii (but at least 2 Å for metals), then converged the lowest candidates, followed each saddle downhill to both its ends by relaxations in short steps, and gave the vibrations, by differences of its forces. Its basis is def2-SVP on H to F, and def2-TZVP on heavier atoms without the main groups' f functions, with diffuse functions on N, chalcogens and halogens. Every structure, vibration and energy here is from DFT or beyond. ", "energies": "Final energies are single points by PySCF, in the def2-TZVPD basis with density fitting, in SMD's continuum of water at 25 °C, with SMD18's radii for Br and I and at least 2 Å for each metal. Elements past Kr have def2's scalar-relativistic core potentials, and there is no other relativity, no spin–orbit coupling and no counterpoise correction. The second continuum is C-PCM, with 1.2 times the van der Waals radii (1.32 Å for H, and at least 2.4 Å for metals) and no surface tensions. The values in a vacuum are on the same structures. There most ions with two or more negative charges don't bind their last electrons, which only the basis holds in. CCSD(T) is a composite estimate of its basis limit in a vacuum, with ωB97M-V's solvation energy added: Hartree–Fock in quadruple zeta, MP2's correlation extrapolated from triple and quadruple zeta (both by PySCF), and Psi4's DLPNO-CCSD(T) less its local MP2 in triple zeta, with its normal cut-offs, but for a tight one on pairs and looser ones on triples. The bases are jun-cc-pV(n+d)Z for H, B to F and Al to Cl, cc-pwCVnZ for the d block, and aug-cc-pwCVnZ less its highest diffuse shell for the heavier p block, with core potentials from Cu on. The d block's outer cores and the heavier p block's d shells are correlated, and other cores are frozen. On 14 small reactions of ours, the local approximation was 0.014 eV (0.6% of their mean size) from canonical CCSD(T) on average, and at most 0.04 eV (3%), and bound every complex a little too weakly.", "charges_and_bond_orders": "Charges, Wiberg's bond orders (both in intrinsic atomic orbitals) and frontier levels are ωB97M-V's in SMD. Atoms are numbered by their lines in that point's own structure, and angles are in degrees.", "free_energies": "A free energy adds to each method's energy the zero-point and thermal terms of a rigid rotor and harmonic oscillator, with Grimme's free-rotor entropy for soft modes, at 1 mol/L. Each state is the lowest arrangement that was found for it, with no symmetry number or entropy of conformers, so values are for one bond. Changes of conformer and of hydrogen bonds, the moves of protons away from an intermediate's centre or within the reactants' and products' complexes, and a metal's uptake of water are all taken to be fast.", "barriers_and_rates": "The barrier is the largest rise in free energy along the path, from the separate reactants, their complex, or any intermediate that is reached before that rise's top. B3LYP-D4, with estimated thermal terms, judges which minima off the path are so reached. But where such a minimum seemed deep enough to raise the barrier, and its way in lay within about 30 kJ/mol of that top, ωB97M-V at 25 °C settles it for all methods. Every method's barrier is along the path that is lowest by ωB97M-V, which needn't be its own lowest. Rates are Eyring's, with no tunnelling or recrossing. The continuum is that of pure water at 25 °C at every temperature, which is a rough stand-in for a hot or concentrated bath, and its own entropy is counted in the energy. Bringing molecules together costs a gas's entropy here, so a barrier from the separate reactants probably grows too fast with temperature, by roughly 15 kJ/mol in 100 K, and these rates give no reliable activation energy."}, "known_errors": "These calculations missed their check against measurements, in every method. On 31 measured rates of molecules in water, ωB97M-V's barriers are 13 kJ/mol (17%) off on average, which is over a hundredfold in rate. It orders 49 of 53 clearly different pairs of molecules' rates rightly, but its differences are about as far off as the measured ones are large. Against 19 etch rates of Si, Ge and their compounds, each taken as one site's barrier, it's 27 kJ/mol (30%) off, and orders only 16 of 21 clear pairs rightly, so it doesn't predict selectivities. Its 22 activation energies are 30 kJ/mol (51%) too low on average. No molecule tested an oxidation, fluoride's attack on Si, or any bond of Si or Ge but Si–O, and nothing tested HfO₂, ZrO₂, a low-k film or any III–V compound but AlN. For Si–Si and Si–H bonds, ωB97M-V's barriers are 4 kJ/mol (5%) off on average against five etch rates of silicon, in baths with no oxidant. In our oxidations by peroxides, ωB97M-V is on average 14 kJ/mol (about 12% of the barrier) above CCSD(T) at 100 highest saddles whose O–O is over 1.7 Å, by up to 49, but on average level with it at 292 shorter ones. So a barrier with a long O–O is probably too high, and its choice between two mechanisms with unlike O–O lengths is unreliable. The products' complex is the lowest oxidised form that was found, which may lie further steps beyond the last saddle. In our own tests, three new searches in place of the one, with an earlier and less thorough way of following them up, moved 102 barriers by 4 kJ/mol (6%) on average, 13 of them by over 10, and by at most 26. Converging and vibrating the structures again in a triple-zeta basis on every atom moved 21 smaller cases' barriers by 1.2 kJ/mol (1.4%) on average, and by at most 4. The forces leave out the grid's response. Adding it, on a finer grid, moved 34 structures' free energies by 0.3 kJ/mol on average (0.4% of a typical barrier), and by at most 3.", "separate_reactants": {"about": "The zero of every level is the cluster alone at 1 mol/L, and the etchant together with its waters at 1 mol/L, each in the continuum. The etchant's waters are arranged as in a further search, for forms with fewer hydrogen bonds, whose softer vibrations lower the free energy. ", "cluster": {"centre": "Si2", "centre's_charge": 1.25, "centre's_neighbours": [{"atoms": "Si2–H7", "group": "H, which leaves", "length_ang": 1.478, "bond_order": 0.89, "charge": -0.18}, {"atoms": "Si2–O1", "group": "OH", "length_ang": 1.656, "bond_order": 0.76, "charge": -0.91, "hydrogen_bonds_accepted": 0, "angle_from_the_leaving_atom": 104}, {"atoms": "Si2–Si3", "group": "SiH₃", "length_ang": 2.353, "bond_order": 0.93, "charge": 0.3, "angle_from_the_leaving_atom": 114}, {"atoms": "Si2–O4", "group": "O(Si)", "length_ang": 1.643, "bond_order": 0.72, "charge": -1.02, "hydrogen_bonds_accepted": 0, "angle_from_the_leaving_atom": 107}], "highest_filled_eV": -9.76, "lowest_empty_eV": 0.851}, "etchant_with_its_waters": {"molecules": "HO₂⁻ + 3 H₂O", "highest_filled_eV": -8.871, "imaginary_modes_counted_as_real_per_cm": ["54i"]}}, "mechanism": "oxidation in several steps", "lowest_path_found": [{"point": "the reactants' complex", "molecules": "Si₃H₇O₂⁻ + H₂O₂ + 3 H₂O", "free_energy_at_25_C_kJ_per_mol": {"ωB97M-V": -2.9, "PBE0-D3(BJ)": -6.5, "r²SCAN-D4": -8.9, "LC-ωPBE-D3(BJ)": -0.5, "CCSD(T)": -2.2, "ωB97M-V in C-PCM": -8.4}, "energy_without_thermal_terms_by_ωB97M-V_kJ_per_mol": -72.3, "centre": "Si2", "centre's_charge": 1.22, "centre's_neighbours": [{"atoms": "Si2–H6", "group": "H, which leaves", "length_ang": 1.493, "bond_order": 0.85, "charge": -0.21}, {"atoms": "Si2–O1", "group": "O", "length_ang": 1.605, "bond_order": 0.91, "charge": -1.02, "hydrogen_bonds_accepted": 3, "angle_from_the_leaving_atom": 112}, {"atoms": "Si2–Si3", "group": "SiH₃", "length_ang": 2.361, "bond_order": 0.9, "charge": 0.27, "angle_from_the_leaving_atom": 110}, {"atoms": "Si2–O4", "group": "O(Si)", "length_ang": 1.664, "bond_order": 0.68, "charge": -1.02, "hydrogen_bonds_accepted": 0, "angle_from_the_leaving_atom": 104}]}, {"point": "saddle 1", "what": "Between the two ends of its descents, Si2–O7 forms.", "unstable_mode_per_cm": "74i", "that_mode_mostly_changes": ["Si2–O7"], "free_energy_at_25_C_kJ_per_mol": {"ωB97M-V": 31.8, "PBE0-D3(BJ)": 36.9, "r²SCAN-D4": 28.4, "LC-ωPBE-D3(BJ)": 42.3, "CCSD(T)": 39.8, "ωB97M-V in C-PCM": 22.5}, "energy_without_thermal_terms_by_ωB97M-V_kJ_per_mol": -53.0, "centre": "Si2", "centre's_charge": 1.23, "centre's_neighbours": [{"atoms": "Si2–H6", "group": "H, which leaves", "length_ang": 1.51, "bond_order": 0.81, "charge": -0.26}, {"atoms": "Si2–O1", "group": "OH", "length_ang": 1.667, "bond_order": 0.75, "charge": -0.93, "hydrogen_bonds_accepted": 0, "angle_from_the_leaving_atom": 97}, {"atoms": "Si2–Si3", "group": "SiH₃", "length_ang": 2.344, "bond_order": 0.9, "charge": 0.3, "angle_from_the_leaving_atom": 104}, {"atoms": "Si2–O4", "group": "O(Si)", "length_ang": 1.673, "bond_order": 0.68, "charge": -1.02, "hydrogen_bonds_accepted": 0, "angle_from_the_leaving_atom": 97}, {"atoms": "Si2–O7", "group": "O(O)", "length_ang": 2.228, "bond_order": 0.22, "charge": -0.56, "hydrogen_bonds_accepted": 1, "angle_from_the_leaving_atom": 180}]}, {"point": "intermediate 1", "what": "an adduct", "molecules": "Si₃H₉O₄⁻ + 3 H₂O", "free_energy_at_25_C_kJ_per_mol": {"ωB97M-V": 3.4, "PBE0-D3(BJ)": 12.7, "r²SCAN-D4": 3.1, "LC-ωPBE-D3(BJ)": 15.0, "CCSD(T)": 7.9, "ωB97M-V in C-PCM": -2.3}, "energy_without_thermal_terms_by_ωB97M-V_kJ_per_mol": -74.7, "centre": "Si2", "centre's_charge": 1.23, "centre's_neighbours": [{"atoms": "Si2–H6", "group": "H, which leaves", "length_ang": 1.495, "bond_order": 0.82, "charge": -0.23}, {"atoms": "Si2–O1", "group": "OH", "length_ang": 1.689, "bond_order": 0.7, "charge": -0.92, "hydrogen_bonds_accepted": 0, "angle_from_the_leaving_atom": 120}, {"atoms": "Si2–Si3", "group": "SiH₃", "length_ang": 2.371, "bond_order": 0.88, "charge": 0.26, "angle_from_the_leaving_atom": 124}, {"atoms": "Si2–O4", "group": "O(Si)", "length_ang": 1.759, "bond_order": 0.54, "charge": -1.05, "hydrogen_bonds_accepted": 0, "angle_from_the_leaving_atom": 92}, {"atoms": "Si2–O7", "group": "O(O)", "length_ang": 1.903, "bond_order": 0.43, "charge": -0.51, "hydrogen_bonds_accepted": 2, "angle_from_the_leaving_atom": 79}]}, {"point": "saddle 2", "what": "Between the two ends of its descents, H6–O7 forms, Si2–H6 breaks and O7–O8 breaks.", "unstable_mode_per_cm": "657i", "that_mode_mostly_changes": ["H6–O7", "O7–O8"], "free_energy_at_25_C_kJ_per_mol": {"ωB97M-V": 56.3, "PBE0-D3(BJ)": 40.1, "r²SCAN-D4": 5.5, "LC-ωPBE-D3(BJ)": 79.7, "CCSD(T)": 41.1, "ωB97M-V in C-PCM": 50.7}, "energy_without_thermal_terms_by_ωB97M-V_kJ_per_mol": -14.3, "centre": "Si2", "centre's_charge": 1.32, "centre's_neighbours": [{"atoms": "Si2–H6", "group": "H, which leaves", "length_ang": 1.615, "bond_order": 0.52, "charge": -0.18}, {"atoms": "Si2–O1", "group": "OH", "length_ang": 1.692, "bond_order": 0.66, "charge": -0.89, "hydrogen_bonds_accepted": 1, "angle_from_the_leaving_atom": 95}, {"atoms": "Si2–Si3", "group": "SiH₃", "length_ang": 2.352, "bond_order": 0.87, "charge": 0.28, "angle_from_the_leaving_atom": 92}, {"atoms": "Si2–O4", "group": "O(Si)", "length_ang": 1.71, "bond_order": 0.57, "charge": -1.02, "hydrogen_bonds_accepted": 1, "angle_from_the_leaving_atom": 159}, {"atoms": "Si2–O7", "group": "O(O)", "length_ang": 1.696, "bond_order": 0.68, "charge": -0.58, "hydrogen_bonds_accepted": 0, "angle_from_the_leaving_atom": 63}], "other_changing_bonds": [{"atoms": "H6–O7", "length_ang": 1.729, "bond_order": 0.21}, {"atoms": "O7–O8", "length_ang": 1.714, "bond_order": 0.7}]}, {"point": "the products' complex", "molecules": "Si₃H₇O₃⁻ + 4 H₂O", "free_energy_at_25_C_kJ_per_mol": {"ωB97M-V": -449.6, "PBE0-D3(BJ)": -447.3, "r²SCAN-D4": -453.9, "LC-ωPBE-D3(BJ)": -444.8, "CCSD(T)": -457.4, "ωB97M-V in C-PCM": -452.5}, "energy_without_thermal_terms_by_ωB97M-V_kJ_per_mol": -532.4, "centre": "Si2", "centre's_charge": 1.52, "centre's_neighbours": [{"atoms": "Si2–H6", "group": "H(O), which leaves", "length_ang": 2.265, "bond_order": 0, "charge": 0.38}, {"atoms": "Si2–O1", "group": "O", "length_ang": 1.593, "bond_order": 0.96, "charge": -1.08, "hydrogen_bonds_accepted": 2}, {"atoms": "Si2–Si3", "group": "SiH₃", "length_ang": 2.353, "bond_order": 0.86, "charge": 0.23}, {"atoms": "Si2–O4", "group": "O(Si)", "length_ang": 1.666, "bond_order": 0.66, "charge": -1.02, "hydrogen_bonds_accepted": 0}, {"atoms": "Si2–O7", "group": "OH", "length_ang": 1.661, "bond_order": 0.71, "charge": -0.95, "hydrogen_bonds_accepted": 0}]}], "barrier": {"at_25_C_kJ_per_mol": {"ωB97M-V": 59.2, "PBE0-D3(BJ)": 46.6, "r²SCAN-D4": 37.3, "LC-ωPBE-D3(BJ)": 80.2, "CCSD(T)": 43.3, "ωB97M-V in C-PCM": 59.1}, "range_over_the_methods_kJ_per_mol": 42.9, "that_range_as_percent_of_ωB97M-V's_barrier": 72, "by_ωB97M-V_it_runs": "from the reactants' complex to saddle 2", "its_parts_by_ωB97M-V_kJ_per_mol": {"energy_in_a_vacuum": 47.6, "the_continuum": 10.3, "zero_point_energy": -4.8, "thermal_enthalpy": -2.5, "minus_T_times_entropy": 8.6}, "the_same_rise_by_the_structures'_B3LYP-D4_kJ_per_mol": 55.6}, "rates": [{"celsius": 25, "barrier_by_ωB97M-V_kJ_per_mol": 59.2, "log10_of_the_rate_per_second_with_1_mol_per_L_of_etchant": {"ωB97M-V": 2.4, "PBE0-D3(BJ)": 4.6, "r²SCAN-D4": 6.3, "LC-ωPBE-D3(BJ)": -1.3, "CCSD(T)": 5.2, "ωB97M-V in C-PCM": 2.4}, "log10_of_the_dilute_rate_constant_from_the_separate_reactants_by_ωB97M-V_L_per_mol_s": 2.9}, {"celsius": 80, "barrier_by_ωB97M-V_kJ_per_mol": 68.0, "log10_of_the_rate_per_second_with_1_mol_per_L_of_etchant": {"ωB97M-V": 2.8, "PBE0-D3(BJ)": 5.2, "r²SCAN-D4": 6.8, "LC-ωPBE-D3(BJ)": -0.7, "CCSD(T)": 5.1, "ωB97M-V in C-PCM": 3.6}}], "net_reaction": {"about": "That bond's reaction with the neutral reagent, between separate molecules in the continuum with no explicit water, each at 1 mol/L but for water, which is pure. The path's own products may differ from these, as by taking up water. Against eight measured equilibria, ωB97M-V's net reactions are 28 kJ/mol (109%) too favourable for the four in which HF replaces a borate's OH, and 6 (47%) off on average for the rest.", "smiles": "OO + O[SiH]([SiH3])O[SiH3] >> O + O[Si](O)([SiH3])O[SiH3]", "free_energy_at_25_C_kJ_per_mol": {"ωB97M-V": -449.7, "PBE0-D3(BJ)": -442.2, "r²SCAN-D4": -446.5, "LC-ωPBE-D3(BJ)": -449.3, "CCSD(T)": -461.2, "ωB97M-V in C-PCM": -447.9}, "energy_without_thermal_terms_by_ωB97M-V_kJ_per_mol": -465.9}, "starts_in_the_search": 8069, "series": ["Si(SiH₃)(OH)R–H, in which what changes is the group R on the centre", "Si(OSiH₃)(SiH₃)(OH)–H with each etchant"], "structures_ang": {"the separate cluster": ["O -1.213 -0.169 -2.061", "Si 0.010 -0.649 -1.052", "Si -0.849 -1.647 0.899", "O 0.959 0.625 -0.632", "Si 1.264 1.883 0.386", "H -1.956 0.335 -1.693", "H 0.828 -1.554 -1.887", "H -1.585 -2.894 0.562", "H -1.786 -0.712 1.577", "H 0.251 -1.982 1.843", "H 0.711 3.131 -0.191", "H 2.731 2.011 0.545", "H 0.635 1.622 1.704"], "the reactants' complex": ["O 1.151 -0.197 -0.311", "Si 0.373 -1.601 -0.333", "Si -0.840 -1.875 -2.339", "O -0.708 -1.743 0.924", "Si -2.044 -1.105 1.632", "H 1.300 -2.755 -0.141", "O -0.051 1.833 -1.367", "O -1.313 1.794 -0.661", "O -0.527 2.849 1.697", "O 3.580 0.086 -1.386", "O 1.501 1.075 1.979", "H 0.438 1.027 -0.979", "H -1.923 -0.861 -2.474", "H 0.050 -1.733 -3.528", "H -1.480 -3.219 -2.429", "H -3.071 -0.778 0.611", "H -2.593 -2.115 2.569", "H -1.702 0.122 2.389", "H -1.086 2.232 0.205", "H 0.236 2.235 1.866", "H -0.128 3.726 1.591", "H 2.666 -0.037 -1.001", "H 3.447 0.052 -2.344", "H 1.385 0.545 1.133", "H 1.339 0.445 2.697"], "saddle 1": ["O -1.194 -2.128 1.781", "Si -1.597 -0.512 1.871", "Si -3.162 0.347 0.352", "O -0.417 0.557 2.382", "Si 0.995 1.116 1.739", "H -2.355 -0.597 3.175", "O -0.483 -0.379 -0.053", "O -0.137 -1.691 -0.588", "O 2.570 -1.563 -0.897", "O -0.068 1.178 -2.094", "O 2.627 0.903 -2.066", "H -0.727 -2.326 0.936", "H -3.439 -0.618 -0.750", "H -2.699 1.617 -0.274", "H -4.493 0.660 0.966", "H 0.793 2.012 0.578", "H 1.959 0.040 1.416", "H 1.605 1.938 2.821", "H 0.853 -1.658 -0.659", "H 2.853 -2.200 -1.570", "H 2.667 -0.674 -1.326", "H -0.473 0.749 -2.862", "H -0.289 0.582 -1.304", "H 1.646 1.059 -2.110", "H 2.963 1.586 -1.465"], "intermediate 1": ["O 0.853 -1.199 0.544", "Si 0.358 0.412 0.664", "Si 1.170 1.876 -1.015", "O 1.632 0.803 1.812", "Si 3.209 0.417 1.935", "H -0.703 0.790 1.646", "O -1.205 0.108 -0.378", "O -0.946 -0.232 -1.770", "O -2.875 2.242 -0.591", "O -0.859 -2.892 -1.045", "O -2.944 -1.829 0.386", "H 0.321 -1.794 -0.013", "H 0.109 2.599 -1.777", "H 2.057 2.940 -0.451", "H 2.009 1.178 -2.036", "H 3.878 0.386 0.603", "H 3.898 1.436 2.771", "H 3.422 -0.911 2.573", "H -0.901 -1.218 -1.734", "H -2.253 1.475 -0.507", "H -2.354 2.923 -1.042", "H -0.926 -3.699 -1.577", "H -1.699 -2.810 -0.537", "H -2.359 -1.050 0.195", "H -2.894 -1.951 1.346"], "saddle 2": ["O -1.475 -0.950 1.237", "Si -0.978 -0.196 -0.194", "Si -2.479 1.365 -1.112", "O 0.116 0.873 0.571", "Si 0.171 1.772 1.943", "H -1.516 -1.370 -1.162", "O 0.160 -0.947 -1.202", "O 1.757 -0.329 -1.131", "O 1.274 1.264 -3.327", "O 0.755 -2.233 2.508", "O 2.625 -2.384 0.418", "H -2.110 -1.672 1.119", "H -2.019 1.718 -2.489", "H -2.602 2.645 -0.356", "H -3.851 0.798 -1.252", "H -1.175 2.298 2.285", "H 1.094 2.911 1.716", "H 0.671 0.970 3.087", "H 1.584 0.325 -0.419", "H 0.315 1.397 -3.292", "H 1.470 0.684 -2.550", "H -0.021 -1.786 2.112", "H 1.404 -2.297 1.771", "H 2.486 -3.201 -0.085", "H 2.345 -1.655 -0.196"], "the products' complex": ["O 0.317 0.791 -0.715", "Si 0.606 0.396 0.801", "Si -1.369 0.243 2.072", "O 1.560 1.511 1.591", "Si 2.003 3.088 1.477", "H 1.248 -1.725 0.334", "O 1.467 -1.012 0.987", "O 0.834 -2.805 -0.990", "O -1.974 0.044 -1.736", "O 1.463 -0.639 -2.608", "O -1.937 -2.549 -0.908", "H 1.039 -0.047 -1.911", "H -2.227 1.454 1.916", "H -2.204 -0.928 1.680", "H -1.091 0.100 3.531", "H 0.811 3.962 1.323", "H 2.903 3.304 0.316", "H 2.719 3.457 2.721", "H -0.152 -2.782 -0.964", "H -1.113 0.382 -1.328", "H -2.676 0.584 -1.345", "H 1.071 -2.143 -1.683", "H 0.908 -0.543 -3.396", "H -2.013 -1.600 -1.192", "H -2.193 -2.543 0.027"]}, "run_times": ["search by a learned potential (OrbMol-v2) plus a model of solvation (25 atoms): 678 s on 32 vCPUs (AMD EPYC).", "convergence of saddles, with the descents to their ends, by B3LYP-D4 in C-PCM water, in PySCF, 2 runs (25 atoms): 483 to 953 s each on 8 vCPUs (AMD EPYC, Intel Xeon).", "relaxation of the lowest candidates by B3LYP-D4 in C-PCM water, in PySCF, 3 runs (25 atoms): 363 to 413 s each on 8 vCPUs (AMD EPYC).", "vibrations by B3LYP-D4 in C-PCM water, in PySCF, 6 runs (14 to 25 atoms): 86 to 867 s each on 16 vCPUs (AMD EPYC).", "search by a learned potential (OrbMol-v2) plus a model of solvation, 3 runs (12 to 14 atoms): 121 to 329 s each on 16 vCPUs (AMD EPYC).", "relaxation of the lowest candidates by B3LYP-D4 in C-PCM water, in PySCF, 5 runs (3 to 14 atoms): 17 to 145 s each on 4 vCPUs (AMD EPYC).", "vibrations by B3LYP-D4 in C-PCM water, in PySCF, 4 runs (3 to 13 atoms): 7 to 256 s each on 4 vCPUs (AMD EPYC).", "search by a learned potential (OrbMol-v2) plus a model of solvation, 2 runs (3 to 4 atoms): 10 to 60 s each on 4 vCPUs (AMD EPYC).", "def2-TZVPD single points in PySCF, in four functionals in SMD water, and in ωB97M-V also in C-PCM and a vacuum, 10 runs (3 to 25 atoms): 18 to 919 s each on 4 vCPUs (AMD EPYC, Intel Xeon)."]}